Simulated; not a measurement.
{"formula": "Zr2Se", "space_group": "Pnnm", "property": "vacancy", "of": {"defect": "Zr vacancy", "site": ["Zr", "4g", 0.3002, 0.7038, 0], "charge": 0}, "method": {"name": "r²SCAN supercell, relaxed in a fixed cell", "program": "dft", "known_error": "In 25 pure metals the vacancy's energy was 0.3 eV from the measured one on average and up to 1.1 eV off; no alloy or metallic compound was checked, and of magnetic compounds only two oxides, whose O vacancies were 0.3 and 0.9 eV too high."}, "notes": ["It is in a supercell of 108 atoms that repeats every 10.9 Å.", "In the compound the chemical potential of Zr is at most its element's, and wherever it is lower, the vacancy costs less by as much.", "An element's sites are numbered in the order in which the structure lists them."], "caution": "The crystal's structure or ground state is in some doubt; see the notes after the results.", "structure": {"cell": {"a": 12.695, "b": 15.857, "c": 3.624}, "sites": [["Zr", "4g", 0.0322, 0.1105, 0], ["Zr", "4g", 0.0843, 0.5805, 0], ["Zr", "4g", 0.3002, 0.7038, 0], ["Zr", "4g", 0.3509, 0.4767, 0], ["Zr", "4g", 0.378, 0.9236, 0], ["Zr", "4g", 0.4213, 0.247, 0], ["Se", "4g", 0.078, 0.293, 0], ["Se", "4g", 0.1833, 0.8491, 0], ["Se", "4g", 0.2534, 0.0801, 0]], "relaxed_in": "r²SCAN", "starting_structure": "a measured one from the Crystallography Open Database"}, "values": {"formation_energy_with_its_atom_put_in_its_element_eV": 1.4, "the_same_with_no_atom_moved_eV": 1.59, "element_as": "ω-Zr (space group P6/mmm, lower in r²SCAN than its usual form)", "change_of_net_moment_muB": 0.0}, "ground_state": {"method": "r²SCAN", "program": "dft", "energy_above_hull_meV_per_atom": 0, "magnetic_order": "none"}, "notes_on_the_results": {"notes": ["Of the sites that DFT relaxed, the cheapest is Zr3.", "Relaxing moves the nearest atoms: 5 Se by 0.02 to 0.13 Å inwards; 2 Zr by 0.03 Å inwards on average.", "A learned potential (PET-OMat) gave DFT its first guesses, and found no other low minimum by pushing the atoms around this vacancy. Also relaxed: Zr6, 0.12 eV higher (its largest move is Se's 0.12 Å); Zr5, 0.53 eV higher (its largest move is Zr's 0.13 Å); Zr2, 0.63 eV higher (its largest move is Se's 0.15 Å); Zr4, 0.69 eV higher; Zr1, 1.04 eV higher. Part of that comparison is only on the relaxation's coarser k-points.", "The remaining notes are on the crystal's structure and ground state.", "Learned potentials relaxed some other structures of this formula and put them higher, and DFT didn't calculate them, so one may still be lower."]}, "run_times": {"this_property": ["The learned potential PET-OMat, relaxations of a supercell with a vacancy (107 atoms, 6 defect positions): 73 s on 16 vCPUs (Intel Xeon).", "r²SCAN relaxation in a fixed cell, 7 runs (8 k-points): from 2.0 min (108 atoms, 4 steps) to 4.0 min (107 atoms, 5 steps) on 16 vCPUs (AMD EPYC), summing to 20 min.", "r²SCAN single point, 21 runs: from 69 s (107 atoms, 8 k-points) to 7.8 min (107 atoms, 72 k-points) on 16 vCPUs (AMD EPYC), summing to 68 min.", "r²SCAN single point (36 atoms, 24 k-points): 59 s on 4 vCPUs (AMD EPYC).", "Together these used 24 vCPU-hours.", "Its runs, timed or not, include those on the perfect crystal, but not any shared ones behind its element's energy."]}}